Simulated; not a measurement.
{"formula": "TiNbMn2", "space_group": "P4/mmm", "property": "relaxed structure and formation energy", "method": {"name": "r²SCAN", "program": "dft", "known_error": "On magnetic metals in our tests, it missed measured formation enthalpies by 0.08 eV per atom and volumes by 2% on average. Its competing phases and elements may have used any of our builds. Put on one zero, their energies agreed within 0.13 meV per atom in nine of ten, but about one magnetic run in fifty ended in another state."}, "notes": ["A learned potential took the relaxation's first steps, and DFT finished it. No distortion of lower symmetry was looked for, except any that an order of spins or orbitals brings, so the crystal may be unstable against one.", "In our tests the cohesive energies of 22 transition metals missed by 0.4 eV per atom on average, and a compound carries its elements' errors in proportion.", "The states at the Fermi level are averaged over about 0.1 eV.", "The formation energy is relative to ω-Ti (lower in r²SCAN than its usual form), bcc Nb and antiferromagnetic δ-Mn (lower in r²SCAN than its usual form).", "r²SCAN can give a metal moments that are too large, or that the real one lacks, and can choose the wrong order."], "values": {"formation_energy_eV_per_atom": -0.051, "energy_above_hull_meV_per_atom": 50, "cohesive_energy_eV_per_atom": 4.44, "band_gap_eV": 0.0, "states_at_fermi_level_per_eV_per_atom": 0.5, "unenhanced_sommerfeld_coefficient_mJ_per_K2_per_mol_of_atoms": 1.17, "density_g_per_cm3": 7.58, "volume_Å3_per_atom": 13.73, "magnetic_order": "ferrimagnetic", "kind_of_order_is_decided_in_this_method": true, "net_moment_μB_per_formula_unit": 0.61, "dimensions_of_bonding": 3, "is_polar": false, "nearest_neighbours_Å": {"Ti–Mn": 2.61, "Nb–Mn": 2.62}, "neighbours": {"Ti": "8 Mn at 2.61 Å, 2 Nb at 3.01 Å and 4 Ti at 3.02 Å", "Nb": "8 Mn at 2.62 Å, 2 Ti at 3.01 Å and 4 Nb at 3.02 Å", "Mn": "4 Ti at 2.61 Å, 4 Nb at 2.62 Å and 6 Mn (1 at 3.00, 4 at 3.02 and 1 at 3.03 Å)"}, "lowest_mixture_of_other_formulas": [{"formula": "TiMn2", "space_group": "P6_3/mmc", "share_of_atoms": 0.75, "formation_energy_eV_per_atom": -0.134, "structure_is_from": "the Materials Project"}, {"formula": "Nb", "share_of_atoms": 0.25}], "energy_above_that_mixture_meV_per_atom": 50}, "structure": {"cell": {"a": 3.02, "c": 6.022}, "sites": [["Ti", "1a", 0, 0, 0], ["Nb", "1b", 0, 0, 0.5], ["Mn", "2h", 0.5, 0.5, 0.2487]], "relaxed_in": "r²SCAN", "before_relaxation": {"source": "a calculated one from the Open Quantum Materials Database", "space_group": "P4/mmm", "cell": {"a": 3.015, "c": 6.011}, "sites": [["Ti", "1a", 0, 0, 0], ["Nb", "1b", 0, 0, 0.5], ["Mn", "2h", 0.5, 0.5, 0.2462]]}}, "notes_on_the_results": {"notes": ["The hull is built from a list of measured and predicted phases of these elements, in the same method. Most of those were relaxed by a learned potential and then loosely by DFT, which in a few left the potential's cell as it was. Where a further search of such a phase's structure and magnetic order ended lower and lowers the hull, that result counts.", "Another structure of this formula, one built by analogy with a form of TiTaMn₂, in space group Fm-3m, lies 14 meV per atom below the crystal. That structure has a formation energy of −0.065 eV per atom and 13.7 Å³ per atom, and is listed with 4 atoms in its primitive cell. On its own mesh of k-points, that structure's gap is zero in r²SCAN."]}, "run_times": {"relaxation_and_ground_state": ["The learned potential PET-OMat, first guess at the structure, which DFT may not use (4 atoms): 7 s on 4 vCPUs (AMD EPYC).", "r²SCAN single point, 2 runs (4 atoms, spin-polarised): 19 s (192 k-points) and 24 s (486 k-points, light settings) on 4 vCPUs (Intel Xeon).", "r²SCAN relaxation (4 atoms, 648 k-points, spin-polarised, 5 steps): 21 s on 4 vCPUs (Intel Xeon).", "r²SCAN relaxation (4 atoms, 3,872 k-points, spin-polarised, 6 steps): 17 s on 16 vCPUs (Intel Xeon).", "r²SCAN single point, 25 runs (light settings): from 6 s (4 atoms, 512 k-points) to 35 s (8 atoms, 256 k-points, spin-polarised) on 4 vCPUs (Intel Xeon), summing to 8.4 min.", "r²SCAN single point with band energies (4 atoms, 3,872 k-points, bands at 337 k-points, spin-polarised): 9 s on 16 vCPUs (AMD EPYC).", "Together these used 45 vCPU-minutes."]}}